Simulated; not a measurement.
{"formula": "Y4PtGe8", "space_group": "Pmm2", "property": "orbital make-up of the electronic states", "method": {"name": "r²SCAN, with Löwdin's projections of the states", "program": "our DFT code", "known_error": "In our tests on 61 crystals, our DFT code and VASP agreed within 0.05 eV on a centre and 1 point on a share nine times in ten, but another choice of orbitals often changes a share by 10 to 60% of itself, and typically moves a centre by 0.1 eV, or by 0.3 for an early metal's d and 0.7 for a metal's p."}, "notes": ["Our DFT code projects the states on free atoms' orbitals, made orthogonal by Löwdin's method, and our own script averages over energy, so counts and shares are approximate.", "A shell's centre is the mean energy of the middle 80% of its filled states, over all its element's atoms, and its marks are the means around their 10% and 90% points. Its count includes its share of the bonds, so a formally empty shell has one too.", "Energies are from the Fermi level, and states are counted down to −12 eV, or −17 for Y 4d, Ge 4s and Ge 4p. A shell may have gaps between its marks, so its centre is a mean and needn't be a level. Weight in a distant band can pull a mark far out, and the centre too.", "Densities of states are of both spins, and are converged to about 5%, except beside narrow peaks and in dips. Those at the Fermi level are averaged over about 0.1 eV, so beside a steep edge they take in its tail.", "The rest of the states lies in shells that aren't named, such as most elements' outer s, or in no orbital, as between the atoms. Most metals' empty p shells aren't projected on, so their neighbours' counts and shares take in part of that weight.", "The d shell of Y is wide enough to take in part of the neighbours' states, so its weight in the filled states and at the Fermi level can be too high.", "These states are calculated without spin–orbit coupling, which would split Pt 5d."], "values": {"filled_shells": {"Y 4d": {"electrons_per_atom": 2.1, "centre_eV": -2.52, "lower_mark_eV": -8.2, "upper_mark_eV": -0.4}, "Pt 5d": {"electrons_per_atom": 8.9, "centre_eV": -4.14, "lower_mark_eV": -6.2, "upper_mark_eV": -1.9}, "Ge 4s": {"electrons_per_atom": 1.4, "centre_eV": -8.42, "lower_mark_eV": -11.1, "upper_mark_eV": -3.6}, "Ge 4p": {"electrons_per_atom": 2.8, "centre_eV": -2.87, "lower_mark_eV": -7.5, "upper_mark_eV": -0.7}}, "states_at_the_fermi_level_per_eV_per_atom": 0.33, "mean_states_per_eV_per_atom_in_ranges_from_the_fermi_level": {"−1.5 to 0 eV": 0.56, "−0.3 to 0 eV": 0.4, "0 to 0.3 eV": 0.31, "0 to 1.5 eV": 0.28}, "shares_at_the_fermi_level_percent": {"Ge 4p": 50, "Y 4d": 37, "Pt 5d": 5, "Ge 4s": 4, "the rest": 3}, "states_at_the_fermi_level_per_eV_per_atom_of_its_element": {"Y 4d": 0.4, "Pt 5d": 0.22, "Ge 4s": 0.024, "Ge 4p": 0.26}}, "structure": {"cell": {"a": 3.966, "b": 4.059, "c": 16.876}, "sites": [["Y", "1a", 0, 0, 0], ["Y", "1b", 0, 0.5, 0.4865], ["Y", "1c", 0.5, 0, 0.2093], ["Y", "1d", 0.5, 0.5, 0.7], ["Pt", "1a", 0, 0, 0.7748], ["Ge", "1a", 0, 0, 0.3512], ["Ge", "1a", 0, 0, 0.6309], ["Ge", "1b", 0, 0.5, 0.1547], ["Ge", "1b", 0, 0.5, 0.8657], ["Ge", "1c", 0.5, 0, 0.5398], ["Ge", "1c", 0.5, 0, 0.8665], ["Ge", "1d", 0.5, 0.5, 0.0611], ["Ge", "1d", 0.5, 0.5, 0.3449]], "relaxed_in": "r²SCAN", "starting_structure": "a calculated one from the Alexandria database"}, "ground_state": {"method": "r²SCAN", "program": "our DFT code", "energy_above_hull_meV_per_atom": 61, "magnetic_order": "none"}, "notes_on_the_results": {"notes": ["Within 1.5 eV of the Fermi level the density of states, per eV and atom and averaged over about 0.1 eV, is highest (0.73) at −0.95 eV. Within 1.5 eV of the Fermi level it is lowest (0.21) at +1.00 eV."]}, "run_times": {"this_property": ["Our DFT code, r²SCAN single point with density of states (13 atoms, 243 k-points, 1,088-point k-mesh for the density of states): 50 s on 16 vCPUs (AMD EPYC)."]}}